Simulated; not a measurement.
{"formula": "Na5Eu4Si4O16F", "space_group": "I-4", "property": "magnetic ordering temperature, exchange couplings and magnons", "method": {"name": "r²SCAN+U (U = 5.4 eV on Eu) linear response, with a classical Monte Carlo", "program": "The DFT code and UppASD 6.0.2", "known_error": "Our tests had too few crystals with such spins to give its error."}, "notes": ["These values belong to the calculated collinear order, which may well not be the real one, and another order would have others.", "The spins are turned slightly, with all the electrons free to relax, and the energy is mapped on E = −Σ J e·e over pairs of unit vectors, so a positive J favours parallel spins.", "The response is on a k-mesh of 81 points, with 312 empty bands and a smearing of 0.05 eV.", "The Curie–Weiss temperature is much rougher than an ordering temperature, and can have the wrong sign where couplings compete.", "With the same couplings, quantum spins S would have mean-field and Curie–Weiss temperatures (S + 1)/S times as large as these classical ones.", "The model leaves out the spins' dipolar energy, which matters where they order at a few kelvin.", "With a U the couplings and magnons may still be too strong. Classical spins order too low, which can hide that in the temperature.", "The remaining notes are on the crystal's structure and ground state.", "r²SCAN puts Eu's filled 4f levels too high, which narrows the gap of a compound of divalent Eu or closes it, and its volume can be 5% too small. It also binds trivalent Eu too weakly, by about 0.6 eV for each Eu atom beyond its usual error, in our test against measurement.", "Beside the open 4f shell of trivalent Ce, Eu or Yb, the gap in r²SCAN usually opens at the 4f levels, and was 4 to 8 times too narrow in our tests on five oxides.", "r²SCAN can choose the wrong magnetic order, or give one to a crystal that really has none."], "caution": "Some of these results are doubtful; see the notes after them.", "structure": {"cell": {"a": 11.755, "c": 5.463}, "sites": [["Na", "2a", 0, 0, 0], ["Na", "8g", 0.0883, 0.3932, 0.4879], ["Eu", "8g", 0.1166, 0.817, 0.4741], ["Si", "8g", 0.1019, 0.2483, 0.9887], ["O", "8g", 0.0325, 0.2083, 0.7458], ["O", "8g", 0.0491, 0.1889, 0.2312], ["O", "8g", 0.1066, 0.3863, 0.0168], ["O", "8g", 0.2045, 0.7677, 0.0659], ["F", "2b", 0, 0, 0.5]], "relaxed_in": "r²SCAN", "starting_structure": "a calculated one from the Materials Project"}, "values": {"curie_temperature_K": null}, "ground_state": {"method": "r²SCAN", "program": "dft", "energy_above_hull_meV_per_atom": 0, "magnetic_order": "ferromagnetic", "kind_of_order_is_decided_in_this_method": false}, "notes_on_the_results": {"notes": ["None of the figures below is given as a value, since its Eu has the moment of the trivalent ion, whose real orbital moment cancels its spin, so that the real crystal may lack the model's spins on Eu.", "In this calculation it is an insulator. Its spins are Eu 6.00 μB, with what they induce around them.", "The chief couplings in meV, each with the first atom's number of such neighbours: Eu–Eu +0.10 (2 at 3.62 Å), +0.11 (2 at 4.45 Å), +0.03 (1 at 5.10 Å), +0.02 (2 at 5.46 Å).", "All of one atom's couplings add up to: Eu +0.53 meV. The model fades them out between 7 and 14 Å, and each sum is of the faded ones, though the chief couplings are given whole.", "In the model this order is stable against every small turn, so no spiral, canting or other order lies lower.", "In a classical Monte Carlo (UppASD) it orders at 1.4 K, against 2.1 K in mean field. The Curie–Weiss temperature is +2.1 K for these classical spins.", "Magnons, by UppASD's linear spin-wave theory without anisotropy: their band is 0.30 meV wide, and the stiffness D of ħω = Dq² is 0.53 meV Å². That is an exchange stiffness A of 0.01 pJ/m.", "In our tests this response put near neighbours' couplings up to about 4 meV too far in favour of the order that it started from. With couplings as weak as these, that can decide whether the order is stable, and raise its temperature and its magnons' energies and speeds.", "The remaining notes are on the crystal's structure and ground state.", "Its Eu has a moment of about 6 μB, which marks it as trivalent, or nearly so. The real trivalent ion has no moment in its ground state, since its orbital moment, which is left out here, cancels its spin. r²SCAN also puts its one empty majority-spin 4f level at or just above the Fermi level, which closes any real gap or makes it far too narrow.", "The magnetic order is undecided, since the lowest states are too close to rank with confidence.", "The gap depends on the order: in r²SCAN and on the same k-points, another state, with opposed spins and no net moment, has a gap that is 0.09 eV wider."]}, "run_times": {"this_property": ["r²SCAN+U single point (30 atoms, 45 k-points, spin-polarised, light settings): 18 s on 16 vCPUs (AMD EPYC).", "r²SCAN+U single point with exchange couplings, with its SCF unconverged (30 atoms, 81 k-points, spin-polarised): 4.4 min on 16 vCPUs (AMD EPYC).", "r²SCAN+U single point with exchange couplings (30 atoms, 81 k-points, spin-polarised): 13 min on 16 vCPUs (AMD EPYC).", "UppASD, classical Heisenberg Monte Carlo temperature scan with the model's ground state and spin waves (4 spins and 248 couplings per cell, supercells of some thousands of spins): 24 s on 16 vCPUs (AMD EPYC).", "Together these used 4.8 vCPU-hours."]}}